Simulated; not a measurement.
{"formula": "MnHfBr6", "space_group": "P-31c", "property": "Bader charges", "method": {"name": "r²SCAN+U+rVV10 (U = 1.7 eV on Mn), with Bader's analysis of the density", "program": "our DFT code", "known_error": "In our tests on over 100 crystals, our DFT code's and VASP's mean charges of an element differed by 0.01 e in the median, and by about 0.3 e at most, in perchlorates, where our DFT code's match a calculation with all the electrons."}, "notes": ["A Bader charge is not an oxidation state: in a salt it's usually smaller, and in an alloy it also counts how the atoms share the space.", "Our own script averages the atoms' charges, and gives any maximum of the density on a bond between two like atoms of a non-metal or metalloid to those atoms.", "The values leave out spin–orbit coupling.", "The remaining notes are on the crystal's structure and ground state.", "In our tests on five chlorides and bromides, the gap in r²SCAN with a U was up to 1.5 eV too narrow.", "r²SCAN+U+rVV10 can choose the wrong magnetic order, or give one to a crystal that really has none."], "structure": {"cell": {"a": 6.648, "c": 12.437}, "sites": [["Mn", "2a", 0, 0, 0.25], ["Hf", "2c", "1/3", "2/3", 0.25], ["Br", "12i", 0.0189, 0.3418, 0.1277]], "relaxed_in": "r²SCAN+U+rVV10 (U = 1.7 eV on Mn)", "starting_structure": "a calculated one, made by putting other elements into a structure from the Materials Project or the Crystallography Open Database and relaxing it with the learned potential PET-OMat"}, "values": {"mean_charges_e": {"Mn": 1.35, "Hf": 2.33, "Br": -0.61}, "mean_basin_volumes_Å3": {"Mn": 12.1, "Hf": 12.4, "Br": 35.5}}, "ground_state": {"method": "r²SCAN+U+rVV10", "program": "our DFT code", "energy_above_hull_meV_per_atom": 0, "magnetic_order": "antiferromagnetic"}, "run_times": {"this_property": ["Our DFT code, r²SCAN+U+rVV10 single point with Bader charges (16 atoms, 108 k-points, spin-polarised): 36 s on 16 vCPUs (AMD EPYC)."]}}